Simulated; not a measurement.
{"material": "amorphous B₀.₇Ba₀.₃O₁.₃₅ on GaN", "family": "amorphous insulators on GaN and silicon carbide", "design": {"channel": "GaN", "host": "B", "guest": "Ba", "share": 0.3, "nitrogen": 0}, "what": "one periodic stack of amorphous B₀.₇Ba₀.₃O₁.₃₅ and GaN(0001), with two interfaces", "formula": "Ba16Ga120B36H18N120O79", "method": "Quenched from the melt with the learned potential PET-MAD, and partly relaxed in r²SCAN with the channel's inner planes held. The barriers use this stack's line-up, HSE06 edges for the channel, and dielectric-dependent PBE0 edges for the vibrating glass. The channel is two mirrored halves, whose backs are capped with hydrogen and face each other across a gap.", "check_against_measurements": {"summary": "Barriers for holes were compared with 18 photoemission values from three groups, mostly of simple oxides on GaN. A change of insulator within one group's values was 0.63 eV off, against 1.03 eV for predicting no change, but among the metal oxides alone it was hardly better than predicting no change. Barriers for electrons failed the same check (1.6 eV off, no better than no change), and oxynitrides, the interface's own dipole and the other properties are unchecked.", "properties": {"barrier for holes": {"bar": "missed, with an error in a change of 0.63 eV, where 0.5 was allowed and predicting no change gives 1.03", "least_change_taken_as_resolved": "0.65 eV"}}, "failed": {"barrier for electrons": "an error in a change of 1.63 eV, against a bar of 0.50 and 1.60 for predicting no change"}}, "known_limit": "Against 12 measured cases on GaN and SiC, ten of this method's conduction edges were within about 0.8 eV, as often high as low. MgO's was about 3 eV too low, and that of an oxide of Al and Ti 1.5 eV too high. So a change in the barrier for electrons between insulators was no better than predicting none.", "caveats": ["By our own rule, a cell is partly crystallised if its cations' strongest Bragg peak is over half a perfect crystal's. Glassy ones have 0.15 to 0.4 of it, and some lie between.", "The hybrid's gaps of these glasses can miss those of real films by about 2 eV either way. Silica's is 9.9 eV against a measured 8.9 (Afanas'ev and Stesmans, 2000), and MgO's barriers on GaN are 2.3 eV for holes and 0.1 for electrons, against a measured 1.2 and 2.8 (Supardan and colleagues, 2019)."], "quench_ps": 13.8, "partly_crystallised": false, "strongest_bragg_peak_of_the_cations": 0.12, "barriers_ev": {"electrons": 2.514, "holes": 1.999}, "r2scan_gap_at_one_k_point_ev": 2.276, "largest_force_left_ev_angstrom": 0.28, "structure_from_learned_potential": {"lattice_angstrom": [[9.567, 5.524, 0.0], [-9.567, 5.524, 0.0], [0.0, 0.0, 53.007]], "sites_fractional": [["Ga", 0.0021, 0.4971, 0.5298], ["Ga", 0.1601, 0.8295, 0.5291], ["Ga", 0.0015, 0.9946, 0.5293], ["Ga", 0.1596, 0.3322, 0.5298], ["Ga", 0.333, 0.6691, 0.5292], ["Ga", 0.3345, 0.1731, 0.5289], ["Ga", 0.4995, 0.4956, 0.5269], ["Ga", 0.667, 0.8341, 0.5279], ["Ga", 0.4943, 0.994, 0.5298], ["Ga", 0.6674, 0.3253, 0.53], ["Ga", 0.8248, 0.6593, 0.5303], ["Ga", 0.8297, 0.165, 0.5291], ["N", 0.1656, 0.6662, 0.5172], ["N", 0.3291, 0.0008, 0.5184], ["N", 0.1649, 0.1677, 0.5175], ["N", 0.3313, 0.4985, 0.5183], ["N", 0.4998, 0.8323, 0.5164], ["N", 0.5051, 0.3322, 0.5165], ["N", 0.6635, 0.6646, 0.5166], ["N", 0.8369, 0.0008, 0.5178], ["N", 0.6603, 0.1579, 0.5166], ["N", 0.8331, 0.4964, 0.5186], ["N", 0.9909, 0.8241, 0.5169], ["N", 0.9953, 0.3302, 0.5164], ["Ga", 0.1663, 0.6665, 0.4805], ["Ga", 0.3332, 0.0003, 0.4809], ["Ga", 0.1663, 0.167, 0.4806], ["Ga", 0.3325, 0.4998, 0.4806], ["Ga", 0.5, 0.8336, 0.4801], ["Ga", 0.5012, 0.3326, 0.48], ["Ga", 0.667, 0.6668, 0.48], ["Ga", 0.8345, 0.0008, 0.4806], ["Ga", 0.6657, 0.1653, 0.4803], ["Ga", 0.8335, 0.4995, 0.4811], ["Ga", 0.9984, 0.8318, 0.4804], ["Ga", 0.9992, 0.3329, 0.4802], ["N", 0.0, 0.5, 0.4682], ["N", 0.1667, 0.8333, 0.4682], ["N", 0.0, 0.0, 0.4682], ["N", 0.1667, 0.3333, 0.4682], ["N", 0.3333, 0.6667, 0.4682], ["N", 0.3333, 0.1667, 0.4682], ["N", 0.5, 0.5, 0.4682], ["N", 0.6667, 0.8333, 0.4682], ["N", 0.5, 0.0, 0.4682], ["N", 0.6667, 0.3333, 0.4682], ["N", 0.8333, 0.6667, 0.4682], ["N", 0.8333, 0.1667, 0.4682], ["Ga", 0.0, 0.5, 0.4313], ["Ga", 0.1667, 0.8333, 0.4313], ["Ga", 0.0, 0.0, 0.4313], ["Ga", 0.1667, 0.3333, 0.4313], ["Ga", 0.3333, 0.6667, 0.4313], ["Ga", 0.3333, 0.1667, 0.4313], ["Ga", 0.5, 0.5, 0.4313], ["Ga", 0.6667, 0.8333, 0.4313], ["Ga", 0.5, 0.0, 0.4313], ["Ga", 0.6667, 0.3333, 0.4313], ["Ga", 0.8333, 0.6667, 0.4313], ["Ga", 0.8333, 0.1667, 0.4313], ["N", 0.1667, 0.6667, 0.4192], ["N", 0.3333, 1.0, 0.4192], ["N", 0.1667, 0.1667, 0.4192], ["N", 0.3333, 0.5, 0.4192], ["N", 0.5, 0.8333, 0.4192], ["N", 0.5, 0.3333, 0.4192], ["N", 0.6667, 0.6667, 0.4192], ["N", 0.8333, 1.0, 0.4192], ["N", 0.6667, 0.1667, 0.4192], ["N", 0.8333, 0.5, 0.4192], ["N", 0.0, 0.8333, 0.4192], ["N", 1.0, 0.3333, 0.4192], ["Ga", 0.1667, 0.6667, 0.3823], ["Ga", 0.3333, 1.0, 0.3823], ["Ga", 0.1667, 0.1667, 0.3823], ["Ga", 0.3333, 0.5, 0.3823], ["Ga", 0.5, 0.8333, 0.3823], ["Ga", 0.5, 0.3333, 0.3823], ["Ga", 0.6667, 0.6667, 0.3823], ["Ga", 0.8333, 1.0, 0.3823], ["Ga", 0.6667, 0.1667, 0.3823], ["Ga", 0.8333, 0.5, 0.3823], ["Ga", 0.0, 0.8333, 0.3823], ["Ga", 1.0, 0.3333, 0.3823], ["N", 0.0, 0.5, 0.3703], ["N", 0.1667, 0.8333, 0.3703], ["N", 0.0, 0.0, 0.3703], ["N", 0.1667, 0.3333, 0.3703], ["N", 0.3333, 0.6667, 0.3703], ["N", 0.3333, 0.1667, 0.3703], ["N", 0.5, 0.5, 0.3703], ["N", 0.6667, 0.8333, 0.3703], ["N", 0.5, 0.0, 0.3703], ["N", 0.6667, 0.3333, 0.3703], ["N", 0.8333, 0.6667, 0.3703], ["N", 0.8333, 0.1667, 0.3703], ["Ga", 0.0, 0.5, 0.3333], ["Ga", 0.1667, 0.8333, 0.3333], ["Ga", 0.0, 0.0, 0.3333], ["Ga", 0.1667, 0.3333, 0.3333], ["Ga", 0.3333, 0.6667, 0.3333], ["Ga", 0.3333, 0.1667, 0.3333], ["Ga", 0.5, 0.5, 0.3333], ["Ga", 0.6667, 0.8333, 0.3333], ["Ga", 0.5, 0.0, 0.3333], ["Ga", 0.6667, 0.3333, 0.3333], ["Ga", 0.8333, 0.6667, 0.3333], ["Ga", 0.8333, 0.1667, 0.3333], ["N", 0.1667, 0.6667, 0.3213], ["N", 0.3333, 1.0, 0.3213], ["N", 0.1667, 0.1667, 0.3213], ["N", 0.3333, 0.5, 0.3213], ["N", 0.5, 0.8333, 0.3213], ["N", 0.5, 0.3333, 0.3213], ["N", 0.6667, 0.6667, 0.3213], ["N", 0.8333, 1.0, 0.3213], ["N", 0.6667, 0.1667, 0.3213], ["N", 0.8333, 0.5, 0.3213], ["N", 0.0, 0.8333, 0.3213], ["N", 1.0, 0.3333, 0.3213], ["H", 0.3333, 1.0, 0.302], ["H", 0.1667, 0.1667, 0.302], ["H", 0.3333, 0.5, 0.302], ["H", 0.5, 0.8333, 0.302], ["H", 0.6667, 0.6667, 0.302], ["H", 0.6667, 0.1667, 0.302], ["H", 0.8333, 0.5, 0.302], ["H", 0.0, 0.8333, 0.302], ["H", 1.0, 0.3333, 0.302], ["Ga", 0.0049, 0.4985, 0.9997], ["Ga", 0.1697, 0.835, 0.9998], ["Ga", 0.0001, 0.0041, 0.0004], ["Ga", 0.1591, 0.3312, 0.0031], ["Ga", 0.3448, 0.6617, 0.0003], ["Ga", 0.3347, 0.1666, 1.0], ["Ga", 0.493, 0.5108, 0.9997], ["Ga", 0.674, 0.8379, 0.999], ["Ga", 0.4993, 0.0023, 0.0003], ["Ga", 0.6706, 0.3359, 0.9994], ["Ga", 0.8368, 0.668, 0.9981], ["Ga", 0.827, 0.1679, 0.9995], ["N", 0.1752, 0.6689, 0.0106], ["N", 0.3332, 0.001, 0.0133], ["N", 0.1686, 0.1667, 0.012], ["N", 0.3255, 0.4931, 0.015], ["N", 0.5053, 0.8364, 0.0109], ["N", 0.5012, 0.3416, 0.0094], ["N", 0.6698, 0.6683, 0.011], ["N", 0.8343, 0.0054, 0.0125], ["N", 0.6614, 0.1673, 0.0129], ["N", 0.8391, 0.504, 0.0112], ["N", 0.0018, 0.8345, 0.0112], ["N", 0.9918, 0.33, 0.0134], ["Ga", 0.1681, 0.667, 0.0484], ["Ga", 0.3334, 1.0, 0.0494], ["Ga", 0.1671, 0.1662, 0.049], ["Ga", 0.3327, 0.4993, 0.0504], ["Ga", 0.5013, 0.8343, 0.0485], ["Ga", 0.5004, 0.3348, 0.048], ["Ga", 0.6678, 0.6672, 0.0483], ["Ga", 0.8333, 0.0012, 0.0489], ["Ga", 0.6662, 0.1667, 0.0491], ["Ga", 0.8344, 0.5008, 0.0483], ["Ga", 0.0001, 0.8331, 0.0484], ["Ga", 0.998, 0.3326, 0.0495], ["N", 0.0, 0.5, 0.0611], ["N", 0.1667, 0.8333, 0.0611], ["N", 0.0, 0.0, 0.0611], ["N", 0.1667, 0.3333, 0.0611], ["N", 0.3333, 0.6667, 0.0611], ["N", 0.3333, 0.1667, 0.0611], ["N", 0.5, 0.5, 0.0611], ["N", 0.6667, 0.8333, 0.0611], ["N", 0.5, 0.0, 0.0611], ["N", 0.6667, 0.3333, 0.0611], ["N", 0.8333, 0.6667, 0.0611], ["N", 0.8333, 0.1667, 0.0611], ["Ga", 0.0, 0.5, 0.098], ["Ga", 0.1667, 0.8333, 0.098], ["Ga", 0.0, 0.0, 0.098], ["Ga", 0.1667, 0.3333, 0.098], ["Ga", 0.3333, 0.6667, 0.098], ["Ga", 0.3333, 0.1667, 0.098], ["Ga", 0.5, 0.5, 0.098], ["Ga", 0.6667, 0.8333, 0.098], ["Ga", 0.5, 0.0, 0.098], ["Ga", 0.6667, 0.3333, 0.098], ["Ga", 0.8333, 0.6667, 0.098], ["Ga", 0.8333, 0.1667, 0.098], ["N", 0.1667, 0.6667, 0.1101], ["N", 0.3333, 1.0, 0.1101], ["N", 0.1667, 0.1667, 0.1101], ["N", 0.3333, 0.5, 0.1101], ["N", 0.5, 0.8333, 0.1101], ["N", 0.5, 0.3333, 0.1101], ["N", 0.6667, 0.6667, 0.1101], ["N", 0.8333, 1.0, 0.1101], ["N", 0.6667, 0.1667, 0.1101], ["N", 0.8333, 0.5, 0.1101], ["N", 0.0, 0.8333, 0.1101], ["N", 1.0, 0.3333, 0.1101], ["Ga", 0.1667, 0.6667, 0.147], ["Ga", 0.3333, 1.0, 0.147], ["Ga", 0.1667, 0.1667, 0.147], ["Ga", 0.3333, 0.5, 0.147], ["Ga", 0.5, 0.8333, 0.147], ["Ga", 0.5, 0.3333, 0.147], ["Ga", 0.6667, 0.6667, 0.147], ["Ga", 0.8333, 1.0, 0.147], ["Ga", 0.6667, 0.1667, 0.147], ["Ga", 0.8333, 0.5, 0.147], ["Ga", 0.0, 0.8333, 0.147], ["Ga", 1.0, 0.3333, 0.147], ["N", 0.0, 0.5, 0.1591], ["N", 0.1667, 0.8333, 0.1591], ["N", 0.0, 0.0, 0.1591], ["N", 0.1667, 0.3333, 0.1591], ["N", 0.3333, 0.6667, 0.1591], ["N", 0.3333, 0.1667, 0.1591], ["N", 0.5, 0.5, 0.1591], ["N", 0.6667, 0.8333, 0.1591], ["N", 0.5, 0.0, 0.1591], ["N", 0.6667, 0.3333, 0.1591], ["N", 0.8333, 0.6667, 0.1591], ["N", 0.8333, 0.1667, 0.1591], ["Ga", 0.0, 0.5, 0.196], ["Ga", 0.1667, 0.8333, 0.196], ["Ga", 0.0, 0.0, 0.196], ["Ga", 0.1667, 0.3333, 0.196], ["Ga", 0.3333, 0.6667, 0.196], ["Ga", 0.3333, 0.1667, 0.196], ["Ga", 0.5, 0.5, 0.196], ["Ga", 0.6667, 0.8333, 0.196], ["Ga", 0.5, 0.0, 0.196], ["Ga", 0.6667, 0.3333, 0.196], ["Ga", 0.8333, 0.6667, 0.196], ["Ga", 0.8333, 0.1667, 0.196], ["N", 0.1667, 0.6667, 0.2081], ["N", 0.3333, 1.0, 0.2081], ["N", 0.1667, 0.1667, 0.2081], ["N", 0.3333, 0.5, 0.2081], ["N", 0.5, 0.8333, 0.2081], ["N", 0.5, 0.3333, 0.2081], ["N", 0.6667, 0.6667, 0.2081], ["N", 0.8333, 1.0, 0.2081], ["N", 0.6667, 0.1667, 0.2081], ["N", 0.8333, 0.5, 0.2081], ["N", 0.0, 0.8333, 0.2081], ["N", 1.0, 0.3333, 0.2081], ["H", 0.3333, 1.0, 0.2273], ["H", 0.1667, 0.1667, 0.2273], ["H", 0.3333, 0.5, 0.2273], ["H", 0.5, 0.8333, 0.2273], ["H", 0.6667, 0.6667, 0.2273], ["H", 0.6667, 0.1667, 0.2273], ["H", 0.8333, 0.5, 0.2273], ["H", 0.0, 0.8333, 0.2273], ["H", 1.0, 0.3333, 0.2273], ["O", 0.5978, 0.0666, 0.6372], ["O", 0.1727, 0.6155, 0.6478], ["O", 0.9665, 0.9916, 0.7921], ["B", 0.0875, 0.845, 0.6687], ["O", 0.3901, 0.2577, 0.8949], ["B", 0.8558, 0.9032, 0.9563], ["O", 0.7087, 0.7143, 0.7742], ["O", 0.8646, 0.6605, 0.8511], ["Ba", 0.7907, 0.9024, 0.6568], ["Ba", 0.6884, 0.9495, 0.7861], ["B", 0.3713, 0.028, 0.7866], ["O", 0.121, 0.1276, 0.825], ["O", 0.6947, 0.3292, 0.9655], ["O", 0.7137, 0.4097, 0.7801], ["O", 0.3395, 0.2596, 0.8486], ["O", 0.5091, 0.022, 0.886], ["O", 0.8628, 0.8366, 0.934], ["Ba", 0.7942, 0.4173, 0.8264], ["O", 0.963, 0.7855, 0.6561], ["B", 0.3241, 0.2639, 0.6991], ["Ba", 0.0718, 0.6572, 0.6053], ["Ba", 0.9552, 0.3467, 0.6493], ["B", 0.5972, 0.6031, 0.7794], ["B", 0.2054, 0.7395, 0.7307], ["O", 0.6647, 0.2824, 0.5639], ["O", 0.4019, 0.3453, 0.601], ["O", 0.9778, 0.3735, 0.7207], ["Ba", 0.6394, 0.4072, 0.9198], ["B", 0.7032, 0.0991, 0.6186], ["B", 0.7298, 0.2383, 0.9533], ["O", 0.0362, 0.984, 0.563], ["Ba", 0.0575, 0.1488, 0.6003], ["O", 0.0455, 0.3581, 0.765], ["O", 0.8519, 0.6651, 0.9634], ["O", 0.217, 0.854, 0.7409], ["B", 0.3184, 0.2171, 0.8744], ["O", 0.2096, 0.8682, 0.9647], ["O", 0.4462, 0.6138, 0.9748], ["O", 0.6879, 0.1788, 0.5999], ["O", 0.4858, 0.4956, 0.786], ["O", 0.3156, 0.7269, 0.7209], ["B", 0.103, 0.9216, 0.5754], ["O", 0.7715, 0.6291, 0.5647], ["O", 0.7899, 0.1696, 0.9656], ["O", 0.4983, 0.2572, 0.7544], ["O", 0.9802, 0.002, 0.9658], ["O", 0.4749, 0.9576, 0.5647], ["B", 0.6469, 0.5939, 0.5744], ["B", 0.3327, 0.9973, 0.9643], ["O", 0.6183, 0.6631, 0.5934], ["O", 0.4417, 0.2265, 0.6507], ["O", 0.0489, 0.0997, 0.6512], ["O", 0.2629, 0.0393, 0.7868], ["O", 0.1385, 0.9496, 0.5999], ["B", 0.424, 0.7165, 0.7337], ["O", 0.3525, 0.7044, 0.5633], ["O", 0.1358, 0.3442, 0.564], ["O", 0.1682, 0.1077, 0.871], ["B", 0.1365, 0.6441, 0.6697], ["O", 0.9754, 0.8843, 0.8318], ["O", 0.5212, 0.4767, 0.5633], ["B", 0.6097, 0.7759, 0.5834], ["B", 0.9553, 0.3206, 0.7442], ["O", 0.3395, 0.3543, 0.7187], ["B", 0.8487, 0.6433, 0.6489], ["O", 0.134, 0.8288, 0.5633], ["O", 0.4064, 0.6848, 0.9348], ["O", 0.725, 0.8624, 0.9651], ["O", 0.873, 0.2502, 0.8014], ["B", 0.6861, 0.9115, 0.8574], ["O", 0.4111, 0.5838, 0.7327], ["O", 0.0578, 0.3981, 0.6021], ["Ba", 0.6106, 0.9504, 0.9265], ["B", 0.0461, 0.5121, 0.7127], ["Ba", 0.4679, 0.4786, 0.6442], ["B", 0.6064, 0.3336, 0.7673], ["B", 0.1992, 0.1587, 0.8459], ["O", 0.0725, 0.6158, 0.7296], ["O", 0.6807, 0.8361, 0.5621], ["O", 0.1492, 0.7713, 0.677], ["O", 0.4409, 0.5417, 0.6887], ["O", 0.3273, 0.1205, 0.9653], ["O", 0.7267, 0.9099, 0.8798], ["Ba", 0.9275, 0.8464, 0.8834], ["B", 0.4375, 0.5964, 0.9473], ["O", 0.7257, 0.6404, 0.6487], ["O", 0.0488, 0.4924, 0.9662], ["O", 0.654, 0.263, 0.8674], ["O", 0.1065, 0.4094, 0.9296], ["O", 0.7003, 0.2165, 0.9285], ["Ba", 0.2259, 0.2494, 0.9322], ["B", 0.6209, 0.0862, 0.6635], ["O", 0.4588, 0.999, 0.9656], ["O", 0.2115, 0.2196, 0.6834], ["O", 0.8302, 0.2181, 0.7549], ["O", 0.808, 0.0745, 0.6211], ["B", 0.4487, 0.8299, 0.5733], ["O", 0.5179, 0.0982, 0.6773], ["B", 0.456, 0.181, 0.6729], ["O", 0.4797, 0.018, 0.7855], ["B", 0.073, 0.4102, 0.5767], ["O", 0.3505, 0.2269, 0.5625], ["O", 0.9528, 0.6806, 0.8095], ["O", 0.0739, 0.5311, 0.6876], ["B", 0.0923, 0.4062, 0.9547], ["O", 0.8815, 0.5464, 0.6419], ["O", 0.154, 0.9857, 0.6747], ["B", 0.4002, 0.5014, 0.7119], ["B", 0.0154, 0.9964, 0.8151], ["Ba", 0.9912, 0.7936, 0.7684], ["O", 0.0289, 0.4919, 0.564], ["Ba", 0.4169, 0.1108, 0.6061], ["B", 0.136, 0.0995, 0.6685], ["Ba", 0.2712, 0.2808, 0.7705], ["O", 0.6535, 0.9108, 0.8348], ["O", 0.8136, 0.1757, 0.5635], ["O", 0.5234, 0.8275, 0.7456], ["B", 0.8767, 0.7172, 0.9395], ["B", 0.7262, 0.2131, 0.5745], ["B", 0.5807, 0.142, 0.8766], ["Ba", 0.4756, 0.0286, 0.7284], ["O", 0.9075, 0.6607, 0.9196], ["B", 0.9129, 0.2722, 0.7784], ["O", 0.1401, 0.3331, 0.969], ["B", 0.4186, 0.3471, 0.5764], ["B", 0.9284, 0.7359, 0.8301], ["O", 0.7319, 0.0949, 0.6745], ["Ba", 0.1593, 0.663, 0.9286], ["O", 0.5244, 0.8205, 0.5942], ["O", 0.4587, 0.4924, 0.9388], ["O", 0.418, 0.2174, 0.6961]]}, "structure_after_r2scan": {"lattice_angstrom": [[9.567, 5.524, 0.0], [-9.567, 5.524, 0.0], [0.0, 0.0, 53.007]], "sites_fractional": [["Ga", 0.0031, 0.4982, 0.5298], ["Ga", 0.1612, 0.8314, 0.529], ["Ga", 0.0027, 0.9959, 0.5297], ["Ga", 0.1604, 0.333, 0.53], ["Ga", 0.3337, 0.6709, 0.5296], ["Ga", 0.3357, 0.1753, 0.5294], ["Ga", 0.5007, 0.4974, 0.5271], ["Ga", 0.6673, 0.8346, 0.5277], ["Ga", 0.4954, 0.9956, 0.5299], ["Ga", 0.6684, 0.3261, 0.5303], ["Ga", 0.8258, 0.6606, 0.5302], ["Ga", 0.8305, 0.166, 0.5293], ["N", 0.1666, 0.6677, 0.5172], ["N", 0.3305, 0.003, 0.5185], ["N", 0.166, 0.1688, 0.5177], ["N", 0.3322, 0.5001, 0.5185], ["N", 0.5, 0.8336, 0.5164], ["N", 0.5063, 0.3338, 0.5167], ["N", 0.6644, 0.6654, 0.5165], ["N", 0.8377, 0.0017, 0.518], ["N", 0.6614, 0.1591, 0.5167], ["N", 0.8338, 0.4973, 0.5187], ["N", 0.9917, 0.8257, 0.517], ["N", 0.9963, 0.3312, 0.5165], ["Ga", 0.1664, 0.6667, 0.4805], ["Ga", 0.3335, 0.0007, 0.481], ["Ga", 0.1665, 0.1672, 0.4807], ["Ga", 0.3326, 0.5001, 0.4808], ["Ga", 0.4999, 0.8338, 0.4801], ["Ga", 0.5013, 0.3328, 0.4801], ["Ga", 0.6671, 0.6668, 0.48], ["Ga", 0.8347, 0.0012, 0.4807], ["Ga", 0.6657, 0.1654, 0.4804], ["Ga", 0.8335, 0.4996, 0.4812], ["Ga", 0.9984, 0.832, 0.4804], ["Ga", 0.9993, 0.333, 0.4803], ["N", 0.0, 0.5, 0.4682], ["N", 0.1667, 0.8333, 0.4682], ["N", 0.0, 0.0, 0.4682], ["N", 0.1667, 0.3333, 0.4682], ["N", 0.3333, 0.6667, 0.4682], ["N", 0.3333, 0.1667, 0.4682], ["N", 0.5, 0.5, 0.4682], ["N", 0.6667, 0.8333, 0.4682], ["N", 0.5, 0.0, 0.4682], ["N", 0.6667, 0.3333, 0.4682], ["N", 0.8333, 0.6667, 0.4682], ["N", 0.8333, 0.1667, 0.4682], ["Ga", 0.0, 0.5, 0.4313], ["Ga", 0.1667, 0.8333, 0.4313], ["Ga", 0.0, 0.0, 0.4313], ["Ga", 0.1667, 0.3333, 0.4313], ["Ga", 0.3333, 0.6667, 0.4313], ["Ga", 0.3333, 0.1667, 0.4313], ["Ga", 0.5, 0.5, 0.4313], ["Ga", 0.6667, 0.8333, 0.4313], ["Ga", 0.5, 0.0, 0.4313], ["Ga", 0.6667, 0.3333, 0.4313], ["Ga", 0.8333, 0.6667, 0.4313], ["Ga", 0.8333, 0.1667, 0.4313], ["N", 0.1667, 0.6667, 0.4192], ["N", 0.3333, 1.0, 0.4192], ["N", 0.1667, 0.1667, 0.4192], ["N", 0.3333, 0.5, 0.4192], ["N", 0.5, 0.8333, 0.4192], ["N", 0.5, 0.3333, 0.4192], ["N", 0.6667, 0.6667, 0.4192], ["N", 0.8333, 1.0, 0.4192], ["N", 0.6667, 0.1667, 0.4192], ["N", 0.8333, 0.5, 0.4192], ["N", 0.0, 0.8333, 0.4192], ["N", 1.0, 0.3333, 0.4192], ["Ga", 0.1667, 0.6667, 0.3823], ["Ga", 0.3333, 1.0, 0.3823], ["Ga", 0.1667, 0.1667, 0.3823], ["Ga", 0.3333, 0.5, 0.3823], ["Ga", 0.5, 0.8333, 0.3823], ["Ga", 0.5, 0.3333, 0.3823], ["Ga", 0.6667, 0.6667, 0.3823], ["Ga", 0.8333, 1.0, 0.3823], ["Ga", 0.6667, 0.1667, 0.3823], ["Ga", 0.8333, 0.5, 0.3823], ["Ga", 0.0, 0.8333, 0.3823], ["Ga", 1.0, 0.3333, 0.3823], ["N", 0.0, 0.5, 0.3703], ["N", 0.1667, 0.8333, 0.3703], ["N", 0.0, 0.0, 0.3703], ["N", 0.1667, 0.3333, 0.3703], ["N", 0.3333, 0.6667, 0.3703], ["N", 0.3333, 0.1667, 0.3703], ["N", 0.5, 0.5, 0.3703], ["N", 0.6667, 0.8333, 0.3703], ["N", 0.5, 0.0, 0.3703], ["N", 0.6667, 0.3333, 0.3703], ["N", 0.8333, 0.6667, 0.3703], ["N", 0.8333, 0.1667, 0.3703], ["Ga", 0.0, 0.5, 0.3333], ["Ga", 0.1667, 0.8333, 0.3333], ["Ga", 0.0, 0.0, 0.3333], ["Ga", 0.1667, 0.3333, 0.3333], ["Ga", 0.3333, 0.6667, 0.3333], ["Ga", 0.3333, 0.1667, 0.3333], ["Ga", 0.5, 0.5, 0.3333], ["Ga", 0.6667, 0.8333, 0.3333], ["Ga", 0.5, 0.0, 0.3333], ["Ga", 0.6667, 0.3333, 0.3333], ["Ga", 0.8333, 0.6667, 0.3333], ["Ga", 0.8333, 0.1667, 0.3333], ["N", 0.1667, 0.6667, 0.3213], ["N", 0.3333, 1.0, 0.3213], ["N", 0.1667, 0.1667, 0.3213], ["N", 0.3333, 0.5, 0.3213], ["N", 0.5, 0.8333, 0.3213], ["N", 0.5, 0.3333, 0.3213], ["N", 0.6667, 0.6667, 0.3213], ["N", 0.8333, 1.0, 0.3213], ["N", 0.6667, 0.1667, 0.3213], ["N", 0.8333, 0.5, 0.3213], ["N", 0.0, 0.8333, 0.3213], ["N", 1.0, 0.3333, 0.3213], ["H", 0.3333, 1.0, 0.302], ["H", 0.1667, 0.1667, 0.302], ["H", 0.3333, 0.5, 0.302], ["H", 0.5, 0.8333, 0.302], ["H", 0.6667, 0.6667, 0.302], ["H", 0.6667, 0.1667, 0.302], ["H", 0.8333, 0.5, 0.302], ["H", 0.0, 0.8333, 0.302], ["H", 1.0, 0.3333, 0.302], ["Ga", 0.0057, 0.498, 0.9996], ["Ga", 0.1697, 0.8344, 0.9997], ["Ga", 0.0009, 0.0035, 0.0004], ["Ga", 0.1603, 0.3314, 0.003], ["Ga", 0.3454, 0.6613, 0.0001], ["Ga", 0.3355, 0.166, 0.9998], ["Ga", 0.4934, 0.5106, 0.9996], ["Ga", 0.6752, 0.8374, 0.9989], ["Ga", 0.4998, 0.0012, 0.0003], ["Ga", 0.6713, 0.3349, 0.9991], ["Ga", 0.837, 0.6671, 0.9981], ["Ga", 0.8277, 0.1673, 0.9997], ["N", 0.1757, 0.6686, 0.0105], ["N", 0.3337, 0.0004, 0.0132], ["N", 0.1695, 0.1665, 0.0119], ["N", 0.3265, 0.4934, 0.015], ["N", 0.5063, 0.8357, 0.0109], ["N", 0.5021, 0.3411, 0.0093], ["N", 0.6703, 0.6677, 0.011], ["N", 0.8353, 0.0049, 0.0125], ["N", 0.662, 0.1666, 0.0129], ["N", 0.8396, 0.5032, 0.011], ["N", 0.002, 0.8339, 0.0112], ["N", 0.9928, 0.3298, 0.0134], ["Ga", 0.1682, 0.6669, 0.0483], ["Ga", 0.3334, 0.9999, 0.0493], ["Ga", 0.1672, 0.1662, 0.049], ["Ga", 0.3326, 0.4993, 0.0504], ["Ga", 0.5014, 0.8342, 0.0485], ["Ga", 0.5005, 0.3348, 0.0479], ["Ga", 0.6678, 0.6671, 0.0483], ["Ga", 0.8334, 0.0012, 0.0489], ["Ga", 0.6662, 0.1666, 0.0491], ["Ga", 0.8344, 0.5007, 0.0482], ["Ga", 0.0001, 0.833, 0.0484], ["Ga", 0.998, 0.3326, 0.0495], ["N", 0.0, 0.5, 0.0611], ["N", 0.1667, 0.8333, 0.0611], ["N", 0.0, 0.0, 0.0611], ["N", 0.1667, 0.3333, 0.0611], ["N", 0.3333, 0.6667, 0.0611], ["N", 0.3333, 0.1667, 0.0611], ["N", 0.5, 0.5, 0.0611], ["N", 0.6667, 0.8333, 0.0611], ["N", 0.5, 0.0, 0.0611], ["N", 0.6667, 0.3333, 0.0611], ["N", 0.8333, 0.6667, 0.0611], ["N", 0.8333, 0.1667, 0.0611], ["Ga", 0.0, 0.5, 0.098], ["Ga", 0.1667, 0.8333, 0.098], ["Ga", 0.0, 0.0, 0.098], ["Ga", 0.1667, 0.3333, 0.098], ["Ga", 0.3333, 0.6667, 0.098], ["Ga", 0.3333, 0.1667, 0.098], ["Ga", 0.5, 0.5, 0.098], ["Ga", 0.6667, 0.8333, 0.098], ["Ga", 0.5, 0.0, 0.098], ["Ga", 0.6667, 0.3333, 0.098], ["Ga", 0.8333, 0.6667, 0.098], ["Ga", 0.8333, 0.1667, 0.098], ["N", 0.1667, 0.6667, 0.1101], ["N", 0.3333, 1.0, 0.1101], ["N", 0.1667, 0.1667, 0.1101], ["N", 0.3333, 0.5, 0.1101], ["N", 0.5, 0.8333, 0.1101], ["N", 0.5, 0.3333, 0.1101], ["N", 0.6667, 0.6667, 0.1101], ["N", 0.8333, 1.0, 0.1101], ["N", 0.6667, 0.1667, 0.1101], ["N", 0.8333, 0.5, 0.1101], ["N", 0.0, 0.8333, 0.1101], ["N", 1.0, 0.3333, 0.1101], ["Ga", 0.1667, 0.6667, 0.147], ["Ga", 0.3333, 1.0, 0.147], ["Ga", 0.1667, 0.1667, 0.147], ["Ga", 0.3333, 0.5, 0.147], ["Ga", 0.5, 0.8333, 0.147], ["Ga", 0.5, 0.3333, 0.147], ["Ga", 0.6667, 0.6667, 0.147], ["Ga", 0.8333, 1.0, 0.147], ["Ga", 0.6667, 0.1667, 0.147], ["Ga", 0.8333, 0.5, 0.147], ["Ga", 0.0, 0.8333, 0.147], ["Ga", 1.0, 0.3333, 0.147], ["N", 0.0, 0.5, 0.1591], ["N", 0.1667, 0.8333, 0.1591], ["N", 0.0, 0.0, 0.1591], ["N", 0.1667, 0.3333, 0.1591], ["N", 0.3333, 0.6667, 0.1591], ["N", 0.3333, 0.1667, 0.1591], ["N", 0.5, 0.5, 0.1591], ["N", 0.6667, 0.8333, 0.1591], ["N", 0.5, 0.0, 0.1591], ["N", 0.6667, 0.3333, 0.1591], ["N", 0.8333, 0.6667, 0.1591], ["N", 0.8333, 0.1667, 0.1591], ["Ga", 0.0, 0.5, 0.196], ["Ga", 0.1667, 0.8333, 0.196], ["Ga", 0.0, 0.0, 0.196], ["Ga", 0.1667, 0.3333, 0.196], ["Ga", 0.3333, 0.6667, 0.196], ["Ga", 0.3333, 0.1667, 0.196], ["Ga", 0.5, 0.5, 0.196], ["Ga", 0.6667, 0.8333, 0.196], ["Ga", 0.5, 0.0, 0.196], ["Ga", 0.6667, 0.3333, 0.196], ["Ga", 0.8333, 0.6667, 0.196], ["Ga", 0.8333, 0.1667, 0.196], ["N", 0.1667, 0.6667, 0.2081], ["N", 0.3333, 1.0, 0.2081], ["N", 0.1667, 0.1667, 0.2081], ["N", 0.3333, 0.5, 0.2081], ["N", 0.5, 0.8333, 0.2081], ["N", 0.5, 0.3333, 0.2081], ["N", 0.6667, 0.6667, 0.2081], ["N", 0.8333, 1.0, 0.2081], ["N", 0.6667, 0.1667, 0.2081], ["N", 0.8333, 0.5, 0.2081], ["N", 0.0, 0.8333, 0.2081], ["N", 1.0, 0.3333, 0.2081], ["H", 0.3333, 1.0, 0.2273], ["H", 0.1667, 0.1667, 0.2273], ["H", 0.3333, 0.5, 0.2273], ["H", 0.5, 0.8333, 0.2273], ["H", 0.6667, 0.6667, 0.2273], ["H", 0.6667, 0.1667, 0.2273], ["H", 0.8333, 0.5, 0.2273], ["H", 0.0, 0.8333, 0.2273], ["H", 1.0, 0.3333, 0.2273], ["O", 0.6088, 0.0871, 0.6387], ["O", 0.2017, 0.6171, 0.6456], ["O", 0.012, 0.9657, 0.7887], ["B", 0.1061, 0.857, 0.668], ["O", 0.3845, 0.2347, 0.8964], ["B", 0.8586, 0.9011, 0.9561], ["O", 0.7126, 0.699, 0.7811], ["O", 0.8505, 0.6408, 0.8499], ["Ba", 0.7995, 0.9072, 0.6585], ["Ba", 0.7298, 0.9474, 0.7844], ["B", 0.4357, 0.0297, 0.7881], ["O", 0.1494, 0.1024, 0.8229], ["O", 0.6956, 0.3249, 0.9653], ["O", 0.7699, 0.4659, 0.7622], ["O", 0.3574, 0.2342, 0.8493], ["O", 0.5184, 0.0137, 0.885], ["O", 0.867, 0.8365, 0.9336], ["Ba", 0.7424, 0.394, 0.8247], ["O", 0.9681, 0.7904, 0.6613], ["B", 0.325, 0.2665, 0.7016], ["Ba", 0.0991, 0.6694, 0.6039], ["Ba", 0.9672, 0.3633, 0.6483], ["B", 0.6242, 0.5763, 0.7874], ["B", 0.2461, 0.7619, 0.7314], ["O", 0.6682, 0.2847, 0.5642], ["O", 0.408, 0.3546, 0.6015], ["O", 0.9658, 0.4043, 0.7173], ["Ba", 0.6381, 0.3991, 0.9197], ["B", 0.712, 0.1115, 0.6203], ["B", 0.7307, 0.2335, 0.9532], ["O", 0.0387, 0.9873, 0.5635], ["Ba", 0.0638, 0.1525, 0.6012], ["O", 0.0072, 0.4107, 0.7637], ["O", 0.8518, 0.6643, 0.9633], ["O", 0.2571, 0.8729, 0.7427], ["B", 0.3222, 0.1916, 0.875], ["O", 0.2105, 0.8661, 0.9646], ["O", 0.4443, 0.6104, 0.9743], ["O", 0.6934, 0.1825, 0.6003], ["O", 0.5401, 0.453, 0.7951], ["O", 0.3542, 0.7422, 0.7229], ["B", 0.1075, 0.9258, 0.5755], ["O", 0.7741, 0.6356, 0.5647], ["O", 0.7922, 0.1664, 0.9657], ["O", 0.5332, 0.258, 0.7531], ["O", 0.9825, 0.0, 0.9658], ["O", 0.4799, 0.9629, 0.5649], ["B", 0.6504, 0.6004, 0.5746], ["B", 0.3338, 0.9954, 0.9642], ["O", 0.6229, 0.6685, 0.5941], ["O", 0.4429, 0.2393, 0.6515], ["O", 0.0597, 0.1089, 0.6523], ["O", 0.3477, 0.0624, 0.7955], ["O", 0.1461, 0.9543, 0.6], ["B", 0.4631, 0.7237, 0.7338], ["O", 0.3509, 0.7099, 0.5637], ["O", 0.1365, 0.3438, 0.5642], ["O", 0.1755, 0.081, 0.8696], ["B", 0.1648, 0.6598, 0.6659], ["O", 0.9935, 0.8618, 0.8304], ["O", 0.5242, 0.4836, 0.5635], ["B", 0.6084, 0.7771, 0.5838], ["B", 0.938, 0.3541, 0.7411], ["O", 0.3391, 0.3477, 0.723], ["B", 0.8654, 0.6543, 0.65], ["O", 0.1379, 0.8333, 0.5632], ["O", 0.4045, 0.6783, 0.9341], ["O", 0.7275, 0.8593, 0.9649], ["O", 0.8373, 0.2518, 0.7966], ["B", 0.7065, 0.922, 0.857], ["O", 0.4323, 0.5847, 0.7352], ["O", 0.0609, 0.4007, 0.6021], ["Ba", 0.6131, 0.9437, 0.9261], ["B", 0.0627, 0.5412, 0.71], ["Ba", 0.477, 0.4921, 0.6451], ["B", 0.651, 0.3634, 0.7575], ["B", 0.2195, 0.132, 0.8448], ["O", 0.1082, 0.6453, 0.7272], ["O", 0.672, 0.8324, 0.5618], ["O", 0.1844, 0.793, 0.6698], ["O", 0.4386, 0.5236, 0.6913], ["O", 0.3283, 0.1186, 0.9653], ["O", 0.7362, 0.9093, 0.8797], ["Ba", 0.9274, 0.8331, 0.8818], ["B", 0.4344, 0.5899, 0.9469], ["O", 0.7385, 0.6433, 0.649], ["O", 0.0493, 0.4909, 0.9661], ["O", 0.6591, 0.2635, 0.8699], ["O", 0.1025, 0.4032, 0.9295], ["O", 0.7005, 0.2095, 0.9285], ["Ba", 0.2206, 0.2427, 0.932], ["B", 0.6102, 0.0785, 0.6652], ["O", 0.4596, 0.9967, 0.9656], ["O", 0.2055, 0.2158, 0.6876], ["O", 0.824, 0.2274, 0.7492], ["O", 0.8175, 0.0889, 0.6239], ["B", 0.4507, 0.8345, 0.5735], ["O", 0.5155, 0.1068, 0.6778], ["B", 0.4568, 0.1919, 0.6736], ["O", 0.5262, 0.001, 0.7804], ["B", 0.0742, 0.4106, 0.5766], ["O", 0.353, 0.2337, 0.563], ["O", 0.9381, 0.6444, 0.8089], ["O", 0.0954, 0.5566, 0.6852], ["B", 0.0911, 0.4028, 0.9546], ["O", 0.9109, 0.5688, 0.6417], ["O", 0.1716, 0.9968, 0.6742], ["B", 0.4061, 0.4929, 0.7153], ["B", 0.0463, 0.9697, 0.8128], ["Ba", 0.984, 0.7329, 0.7653], ["O", 0.0313, 0.4933, 0.5639], ["Ba", 0.4255, 0.1239, 0.6071], ["B", 0.1442, 0.1063, 0.67], ["Ba", 0.305, 0.2426, 0.7744], ["O", 0.6871, 0.9324, 0.834], ["O", 0.8171, 0.1777, 0.5638], ["O", 0.5798, 0.8338, 0.7419], ["B", 0.8773, 0.7152, 0.9393], ["B", 0.73, 0.2153, 0.5749], ["B", 0.5887, 0.1382, 0.8776], ["Ba", 0.5335, 0.0373, 0.7268], ["O", 0.9061, 0.6561, 0.9195], ["B", 0.885, 0.2934, 0.7742], ["O", 0.1405, 0.3313, 0.969], ["B", 0.4219, 0.3545, 0.5768], ["B", 0.9245, 0.7101, 0.8291], ["O", 0.6943, 0.0503, 0.6785], ["Ba", 0.1587, 0.657, 0.9278], ["O", 0.524, 0.8221, 0.5947], ["O", 0.4537, 0.4839, 0.9388], ["O", 0.4246, 0.2306, 0.6969]]}, "definitions": "The barrier for holes is the channel's valence edge less the insulator's, and that for electrons is the insulator's conduction edge less the channel's. By our own rule, the glass's valence edge passes over one filled level for every 20 anions, which in oxides usually puts it 0.2 to 0.7 eV under the highest, and with nitrogen can put it further. Its conduction edge passes over up to as many empty levels that are spread over fewer than ten atoms.", "run_times": ["r²SCAN and HSE06 on the channel's crystal (4 atoms): 11 s on 16 vCPUs (Intel Xeon).", "melt, quench and vibrations of the glass with PET-MAD, 6 runs (115 atoms): 1,109 to 2,921 s each on 4 vCPUs (AMD EPYC, Intel Xeon).", "r²SCAN relaxation of the glass in the DFT code, 6 runs (115 atoms): 642 to 1,102 s each on 16 vCPUs (AMD EPYC, Intel Xeon).", "levels of the glass in the DFT code, once with HSE06 and twice with dielectric-dependent PBE0, 6 runs (115 atoms): 275 to 688 s each on 16 vCPUs (AMD EPYC, Intel Xeon).", "melt and quench of the insulator on the channel with PET-MAD, 10 runs (299 atoms): 815 to 1,498 s each on 16 vCPUs (AMD EPYC, Intel Xeon).", "r²SCAN relaxation of the stack in the DFT code, 10 runs (389 atoms): 506 to 1,029 s each on 16 vCPUs (AMD EPYC, Intel Xeon)."]}